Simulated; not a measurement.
{"formula": "Mo3Mn8Ir", "space_group": "P3m1", "property": "Mössbauer parameters", "of": {"nucleus": "193Ir"}, "method": {"name": "r²SCAN", "program": "dft", "known_error": "These runs use the DFT code's usual PAW data, as the ground state did."}, "notes": ["The hyperfine field rests on the calculated magnetic order, leaves out its orbital and dipolar parts, which can be as large, and isn't given as a value. It has hardly been tested at this nucleus, and may be several times off.", "Spin–orbit coupling is left out, which can move the gradients at and beside Ir. In our tests it moved some heavy elements' by next to nothing, and Bi's in Bi₂Se₃ by over half.", "The gradients are those of the magnetic state, whose order, uneven filling of the orbitals or slight distortion can give a site a gradient or an asymmetry that the structure's symmetry forbids.", "Where the asymmetry is near 1, the signs and Vzz's axis say little.", "The line was fitted to shifts from −2.26 to +0.26 mm/s, so one outside that range may be further off.", "The remaining notes are on the crystal's structure and ground state.", "r²SCAN can give a metal moments that are too large, or that the real one lacks, and can choose the wrong order."], "caution": "The crystal's structure or ground state is in some doubt; see the notes after the results.", "structure": {"cell": {"a": 4.834, "c": 7.817}, "sites": [["Mo", "1a", 0, 0, 0], ["Mo", "1a", 0, 0, 0.3515], ["Mo", "1b", "1/3", "2/3", 0.4961], ["Mn", "1c", "2/3", "1/3", 0.4253], ["Mn", "1c", "2/3", "1/3", 0.9259], ["Mn", "3d", 0.4933, 0.5067, 0.1754], ["Mn", "3d", 0.8401, 0.1599, 0.6768], ["Ir", "1b", "1/3", "2/3", 0.8577]], "relaxed_in": "r²SCAN", "starting_structure": "a calculated one from the Alexandria database"}, "values": {"sites": {"Ir": {"isomer_shift_mm_per_s": 0.38, "quadrupole_splitting_mm_per_s": -0.57, "Vzz_1e21_V_per_m2": -3.24, "asymmetry": 0.97, "Vzz_axis": "at 41° to its shortest bond (to Mn)", "contact_hyperfine_field_T": null}}}, "ground_state": {"method": "r²SCAN", "program": "dft", "energy_above_hull_meV_per_atom": 164, "magnetic_order": "antiferromagnetic"}, "notes_on_the_results": {"notes": ["The parameters are for atoms at rest. Velocities are for the γ ray of 73 keV. The splitting has the sign of eQVzz, for the ground level's tabulated quadrupole moment Q of +751 mb (Stone, IAEA, INDC(NDS)-0833, 2021).", "At Ir the calculation gives a contact hyperfine field of size 3.9 T.", "By Löwdin's projections in the DFT code, Ir's d orbitals hold 7.99 electrons, and dxy + dx²−y² − (dxz + dyz)/2 − dz² is +0.01, with z along the axis of Vzz. These counts move charge from anions to cations, so they compare only between sites with like neighbours, and to about 0.03 electron. A positive imbalance makes Vzz more positive, but uneven p orbitals, which aren't counted, often outweigh it.", "The isomer shift is against Ir metal, from the density at the nucleus by a straight line that is fitted to the measured shifts of 7 sites. So few sites make the known error itself unsure, and five of them are complex ions, which we calculated in salts of our own choice.", "The remaining notes are on the crystal's structure and ground state.", "A non-collinear magnetic order, of which none was calculated, is likely to be lower.", "In its magnetic order, a distortion strains the crystal by up to 0.3% and shifts atoms by up to 0.05 Å, which is averaged out in the structure that is given."]}, "run_times": {"this_property": ["r²SCAN single point with electric field gradients (24 atoms, 560 k-points, spin-polarised): 12 min on 16 vCPUs (Intel Xeon).", "r²SCAN single point with electric field gradients on a coarser k-mesh as a check (24 atoms, 294 k-points, spin-polarised): 2.7 min on 16 vCPUs (Intel Xeon).", "r²SCAN single point (24 atoms, 294 k-points, spin-polarised): 7.4 min on 16 vCPUs (AMD EPYC).", "Together these used 6.0 vCPU-hours."]}}